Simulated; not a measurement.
{"material": "amorphous SiO₂/largely crystalline HfO₂ with an oxide layer of 75% Li and 25% Ca", "family": "dipole layers between amorphous silica and largely crystalline hafnia", "design": {"dopant": "Li", "codopant": "Ca", "share": 25}, "added_cations_1e14_per_cm2": {"Ca": 1.81, "Li": 5.44}, "method": "Learned potentials made this structure. NEP89 quenched the two films, and PET-MAD relaxed them, and then, with every mass set to 25 u, melted the middle of the stack at 5000 K, held it at 3200 K for 4.5 ps, cooled it to 1400 K in 9 ps and then to 100 K, and relaxed it. r²SCAN at 500 eV (PAW, Γ point, dipole correction) then relaxed it for up to 12 steps, towards 0.12 eV/Å. Atoms tagged 0 stayed where the potentials put them, and those tagged 2 moved as one body. The undoped stacks' and crystalline oxides' values were calculated beforehand in the DFT code, with the same PAW files. A threshold shift is the vacuum step of a blank, which is the same stack with a layer of HfO₂, less this stack's.", "check_against_measurements": "This method missed its check: for six elements, differences between mean shifts were 0.32 V off, where 0.25 was allowed and predicting no change gives 0.44. That supports a large change's direction, and not its size. The other quantities are unchecked. No measured shift was compared for Ca. No measured shift was compared for Li.", "limits": "There is no silicon channel, gate metal or fixed charge, and the layer was put at the interface by hand. The potentials have no explicit long-range electrostatics. PET-MAD's energies favour large dipoles more than r²SCAN's do, so it probably exaggerates differences between layers. The slab's free faces can set its gap. The melt's height is fixed by an assumed volume for each oxide, which the added thickness mostly repeats.", "note": "This is one small glass. Its step scatters from glass to glass by 0.6 to 1.2 V, depending on the layer, so only the mean of many is a prediction. A state's shares are as the DFT code divides it among the atoms, and another division would give other shares.", "zero_of_the_shifts": "The blank only adds HfO₂ to HfO₂, which should shift nothing, yet its vacuum step lies 0.26 ± 0.05 V from that of the stack with no layer, for an unknown cause. So the zero of these shifts is unsure by about that much, and those from the blank were mostly more negative than the measured ones.", "threshold_shift_of_all_cells_V": {"mean": -0.872, "standard_error": 0.086, "cells": 127, "mean_from_the_stack_with_no_layer": -0.613}, "r2SCAN": {"vacuum_step_hafnia_less_silica_eV": 0.202, "slab_gap_eV": 3.593, "highest_filled_state_shares": {"Si": 0.0, "O": 0.94, "Hf": 0.05, "Li": 0.0, "Ca": 0.01}, "lowest_empty_state_shares": {"Si": 0.29, "O": 0.68, "Hf": 0.0, "Li": 0.02, "Ca": 0.01}, "threshold_shift_V": -1.469, "largest_force_left_eV_per_angstrom": 0.066, "dopants": {"Ca": {"effective_coordination_number": 5.59, "oxygen_bond_angstrom": 2.445, "share_of_its_oxygens_on_Si": 0.67, "share_of_its_oxygens_on_Hf": 0.75}, "Li": {"effective_coordination_number": 3.28, "oxygen_bond_angstrom": 1.973, "share_of_its_oxygens_on_Si": 0.79, "share_of_its_oxygens_on_Hf": 0.42}}, "Si_O_Si_bridges": 41, "oxygens_on_one_Si": 14, "O_O_bonds": 0}, "structure_from_the_learned_potentials": {"cell_angstrom": [10.5, 10.5, 27.0], "elements": "Si O Si O O O O O O Si O O Si O O O Si O O O Si O O O Si O O O O O Si O Si Si Si Si Si Si O O O O O Si Si O O O Si O O Si O Si Si O O Si O Si O O O O Si O O O O O Si O O O O Hf O O O O Hf O O Hf O Hf Hf O O O O O Hf O Hf O Hf O Hf Hf Hf O Hf O Hf O Hf O Hf O O Hf O O Hf O Hf O O O O O O Hf Hf Hf Hf O O O O Hf O O O O O O O O O Hf O O Li Ca O Li Li O O O Li Ca Li Li O", "tags": "1101011001111011100000001111101011110001110010010010100110011011100100011222211212221212111121121112121222112221121122111211122112222222111122121111111111111", "positions_angstrom": [[7.935, 3.076, 12.966], [5.292, 8.548, 12.319], [9.562, 9.841, 6.371], [0.407, 4.148, 13.249], [8.583, 8.67, 5.763], [0.759, 1.812, 14.486], [0.442, 6.808, 14.143], [3.155, 3.699, 7.926], [9.185, 4.072, 5.666], [4.793, 4.517, 10.741], [2.558, 0.454, 9.896], [1.463, 8.592, 9.717], [7.769, 7.989, 9.587], [2.905, 9.26, 7.659], [4.093, 8.798, 10.018], [5.657, 3.501, 9.754], [2.783, 9.434, 9.275], [1.441, 1.63, 7.362], [7.373, 2.01, 5.846], [2.531, 6.176, 7.376], [7.741, 3.559, 6.297], [5.068, 5.57, 7.656], [2.299, 7.861, 5.435], [6.284, 1.317, 8.117], [1.204, 7.9, 13.16], [0.043, 0.229, 10.34], [9.261, 8.661, 9.704], [3.9, 3.802, 11.837], [6.77, 9.053, 10.292], [8.574, 0.166, 7.388], [5.474, 8.966, 13.924], [7.752, 3.458, 7.953], [7.388, 5.701, 11.652], [6.863, 2.584, 9.064], [5.595, 1.585, 14.392], [5.324, 9.443, 10.943], [7.122, 0.737, 6.861], [2.515, 6.272, 5.758], [0.587, 4.054, 7.381], [4.222, 8.321, 14.672], [5.163, 0.498, 11.136], [3.749, 5.464, 9.81], [2.121, 0.061, 5.458], [1.067, 1.28, 5.793], [0.311, 2.521, 13.12], [4.037, 5.784, 5.281], [10.129, 0.573, 5.458], [2.415, 6.822, 16.158], [3.575, 5.255, 8.21], [0.416, 9.106, 6.883], [6.655, 2.065, 13.184], [7.108, 8.424, 6.462], [9.26, 2.126, 12.718], [5.492, 5.781, 6.095], [1.964, 9.177, 6.332], [7.827, 6.535, 10.288], [8.146, 6.301, 12.931], [1.657, 3.068, 8.098], [7.347, 8.009, 8.021], [1.283, 1.319, 10.455], [1.343, 1.806, 12.0], [6.373, 9.893, 6.302], [5.738, 5.669, 11.472], [1.217, 2.706, 9.617], [0.117, 9.058, 10.482], [0.985, 2.749, 5.084], [1.237, 5.369, 5.21], [7.779, 1.848, 10.126], [6.233, 7.219, 5.829], [6.572, 4.59, 5.769], [0.334, 4.105, 5.781], [1.296, 9.085, 14.286], [0.191, 8.524, 11.989], [2.352, 8.251, 20.096], [0.589, 3.317, 21.911], [4.101, 7.137, 20.383], [5.846, 5.73, 19.897], [0.508, 6.874, 17.993], [4.219, 1.763, 18.224], [7.605, 0.51, 21.848], [9.442, 5.39, 14.297], [4.097, 3.321, 21.909], [0.595, 0.508, 21.854], [4.094, 1.886, 20.384], [4.253, 10.352, 16.313], [0.601, 7.134, 20.389], [9.109, 0.434, 17.769], [7.592, 3.32, 21.907], [7.513, 1.582, 18.291], [9.365, 1.711, 16.303], [0.646, 4.186, 18.124], [0.578, 1.31, 18.198], [9.343, 4.47, 21.484], [2.439, 7.092, 12.562], [5.827, 5.502, 17.687], [2.339, 0.474, 19.899], [9.334, 5.419, 17.752], [2.369, 4.142, 16.021], [5.72, 0.383, 17.757], [2.342, 4.469, 21.484], [2.647, 0.293, 17.872], [5.844, 3.002, 20.089], [0.614, 7.9, 16.096], [4.093, 5.761, 21.85], [0.59, 1.884, 20.382], [4.107, 8.569, 21.911], [4.09, 3.084, 16.471], [10.015, 4.43, 15.976], [5.846, 4.471, 21.478], [7.6, 8.57, 21.909], [5.851, 8.254, 20.088], [3.92, 8.236, 16.718], [9.129, 6.733, 15.942], [9.344, 5.73, 19.903], [2.32, 5.464, 17.748], [7.757, 4.092, 11.696], [9.354, 9.722, 21.48], [9.354, 8.252, 20.096], [4.019, 4.355, 18.086], [9.622, 9.345, 16.424], [7.602, 4.449, 17.661], [0.605, 8.566, 21.916], [5.405, 4.485, 16.012], [7.648, 8.092, 16.414], [0.644, 2.775, 16.572], [7.596, 1.886, 20.378], [5.853, 9.719, 21.479], [5.803, 7.272, 16.599], [6.921, 8.732, 14.604], [5.848, 0.477, 19.897], [7.592, 5.762, 21.856], [7.6, 7.137, 20.383], [4.097, 0.51, 21.852], [2.342, 2.998, 20.099], [9.349, 0.476, 19.893], [2.337, 5.726, 19.901], [7.349, 9.692, 17.543], [8.084, 3.888, 14.319], [3.942, 6.839, 18.261], [4.174, 2.365, 14.372], [0.595, 5.759, 21.861], [2.352, 9.719, 21.484], [7.795, 6.946, 18.207], [9.343, 3.004, 20.091], [6.835, 1.108, 11.476], [2.794, 0.343, 14.575], [2.388, 1.663, 16.426], [9.97, 0.373, 14.978], [7.647, 2.936, 16.44], [6.092, 1.713, 15.944], [5.22, 0.096, 13.86], [1.91, 9.216, 16.941], [8.815, 0.536, 9.42], [2.65, 5.02, 13.702], [3.86, 7.184, 11.404], [4.192, 1.97, 11.697], [4.235, 9.508, 18.449]]}, "structure_after_r2SCAN": {"cell_angstrom": [10.5, 10.5, 27.0], "elements": "Si O Si O O O O O O Si O O Si O O O Si O O O Si O O O Si O O O O O Si O Si Si Si Si Si Si O O O O O Si Si O O O Si O O Si O Si Si O O Si O Si O O O O Si O O O O O Si O O O O Hf O O O O Hf O O Hf O Hf Hf O O O O O Hf O Hf O Hf O Hf Hf Hf O Hf O Hf O Hf O Hf O O Hf O O Hf O Hf O O O O O O Hf Hf Hf Hf O O O O Hf O O O O O O O O O Hf O O Li Ca O Li Li O O O Li Ca Li Li O", "tags": "1101011001111011100000001111101011110001110010010010100110011011100100011222211212221212111121121112121222112221121122111211122112222222111122121111111111111", "positions_angstrom": [[8.146, 3.008, 12.69], [5.441, 8.414, 12.165], [9.562, 9.841, 6.371], [0.631, 4.124, 13.121], [8.583, 8.67, 5.763], [0.907, 1.743, 14.33], [0.617, 6.749, 13.986], [3.155, 3.699, 7.926], [9.185, 4.072, 5.666], [4.842, 4.521, 10.74], [2.634, 0.449, 9.786], [1.497, 8.591, 9.697], [7.804, 8.082, 9.569], [2.905, 9.26, 7.659], [4.156, 8.774, 9.949], [5.657, 3.485, 9.733], [2.825, 9.413, 9.261], [1.441, 1.63, 7.362], [7.373, 2.01, 5.846], [2.531, 6.176, 7.376], [7.741, 3.559, 6.297], [5.068, 5.57, 7.656], [2.299, 7.861, 5.435], [6.284, 1.317, 8.117], [1.266, 7.924, 13.023], [0.135, 0.258, 10.323], [9.293, 8.763, 9.629], [3.969, 3.9, 11.894], [6.827, 9.213, 10.212], [8.574, 0.166, 7.388], [5.744, 8.748, 13.772], [7.752, 3.458, 7.953], [7.504, 5.687, 11.561], [6.865, 2.578, 9.065], [5.891, 1.415, 14.205], [5.346, 9.452, 10.9], [7.122, 0.737, 6.861], [2.515, 6.272, 5.758], [0.587, 4.054, 7.381], [4.433, 8.177, 14.492], [5.068, 0.464, 11.206], [3.782, 5.459, 9.803], [2.121, 0.061, 5.458], [1.067, 1.28, 5.793], [0.526, 2.505, 12.981], [4.037, 5.784, 5.281], [10.129, 0.573, 5.458], [2.614, 6.626, 15.913], [3.575, 5.255, 8.21], [0.416, 9.106, 6.883], [6.896, 1.975, 12.986], [7.108, 8.424, 6.462], [9.521, 2.142, 12.414], [5.492, 5.781, 6.095], [1.964, 9.177, 6.332], [7.882, 6.632, 10.251], [8.313, 6.22, 12.829], [1.657, 3.068, 8.098], [7.347, 8.009, 8.021], [1.406, 1.309, 10.408], [1.619, 1.766, 11.936], [6.373, 9.893, 6.302], [5.854, 5.649, 11.4], [1.231, 2.709, 9.609], [0.153, 9.092, 10.435], [0.985, 2.749, 5.084], [1.237, 5.369, 5.21], [7.786, 1.822, 10.106], [6.233, 7.219, 5.829], [6.572, 4.59, 5.769], [0.334, 4.105, 5.781], [1.357, 9.093, 14.16], [0.165, 8.511, 11.922], [2.552, 8.068, 19.89], [0.789, 3.135, 21.705], [4.301, 6.955, 20.177], [6.046, 5.548, 19.691], [0.728, 6.692, 17.808], [4.41, 1.593, 18.011], [7.805, 0.328, 21.642], [9.628, 5.276, 14.144], [4.297, 3.139, 21.704], [0.795, 0.326, 21.648], [4.294, 1.704, 20.179], [4.473, 10.192, 16.104], [0.801, 6.952, 20.184], [9.303, 0.255, 17.574], [7.793, 3.138, 21.701], [7.716, 1.416, 18.081], [9.57, 1.501, 16.097], [0.846, 4.011, 17.93], [0.793, 1.132, 17.986], [9.543, 4.288, 21.278], [2.543, 7.236, 12.387], [5.997, 5.325, 17.476], [2.539, 0.291, 19.694], [9.524, 5.224, 17.569], [2.554, 3.969, 15.826], [5.923, 0.229, 17.566], [2.543, 4.287, 21.279], [2.846, 0.134, 17.669], [6.045, 2.819, 19.884], [0.803, 7.735, 15.973], [4.293, 5.579, 21.645], [0.791, 1.701, 20.176], [4.307, 8.387, 21.705], [4.285, 2.921, 16.251], [10.185, 4.242, 15.794], [6.046, 4.289, 21.273], [7.8, 8.388, 21.703], [6.051, 8.071, 19.882], [4.123, 8.071, 16.536], [9.353, 6.557, 15.799], [9.544, 5.548, 19.698], [2.514, 5.275, 17.556], [7.897, 4.088, 11.478], [9.554, 9.54, 21.274], [9.554, 8.069, 19.89], [4.22, 4.152, 17.88], [9.829, 9.147, 16.296], [7.776, 4.284, 17.433], [0.806, 8.384, 21.711], [5.523, 4.38, 15.76], [7.854, 7.899, 16.257], [0.838, 2.592, 16.371], [7.796, 1.704, 20.172], [6.054, 9.537, 21.274], [5.994, 7.108, 16.446], [7.168, 8.355, 14.399], [6.048, 0.295, 19.691], [7.792, 5.58, 21.65], [7.801, 6.954, 20.178], [4.297, 0.328, 21.647], [2.542, 2.816, 19.893], [9.549, 0.294, 19.687], [2.537, 5.543, 19.695], [7.532, 9.546, 17.29], [8.306, 3.777, 14.07], [4.118, 6.651, 18.052], [4.414, 2.073, 14.088], [0.795, 5.576, 21.655], [2.552, 9.537, 21.279], [8.0, 6.768, 18.017], [9.543, 2.822, 19.885], [6.814, 0.983, 11.374], [3.046, 0.164, 14.373], [2.597, 1.48, 16.188], [10.327, 0.12, 14.799], [7.893, 2.709, 16.306], [6.291, 1.627, 15.77], [5.741, -0.122, 13.754], [2.134, 9.021, 16.774], [8.899, 0.566, 9.436], [2.779, 5.224, 13.744], [4.011, 7.154, 11.325], [4.205, 2.079, 12.062], [4.438, 9.342, 18.238]]}, "run_times": ["melt and quench of 2 cells with the learned potential PET-MAD, 64 runs (157 atoms): 1,968 to 5,883 s each on 4 vCPUs (AMD EPYC, Intel Xeon).", "r²SCAN relaxation, 127 runs (157 atoms): 94 to 970 s each on 16 vCPUs (AMD EPYC, Intel Xeon).", "HSE06 single point, 4 runs (157 atoms): 369 to 795 s each on 16 vCPUs (AMD EPYC, Intel Xeon)."]}